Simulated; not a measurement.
{"material": "amorphous Co₇₃B₂₂Zr₅", "nominal_atomic_percent": {"B": 22.0, "Co": 73.0, "Zr": 5.0}, "how_its_cells_were_made": "The learned potential PET-OMat-S 1.0 cooled 4 melts of about 100 atoms (starting temperature 2400 to 2600 K) at 67 to 72 K/ps, with its pressure corrected to DFT's, to 45% of their starting temperature, and then to 300 K in a few ps. VASP, in r²SCAN at one k-point, with collinear spin from a ferromagnetic start, then relaxed each glass's atoms and volume at 0 K. So fast a quench leaves more disorder than a real glass has, and the composition may really crystallise or unmix.", "cell": "Number 4 of 4. One cell's values scatter about the glass's.", "atoms_in_the_cell": {"B": 22, "Co": 74, "Zr": 5}, "structure": {"method": "A learned potential's quench, relaxed in r²SCAN by VASP.", "cubic_cell_side_angstrom": 10.083, "positions_angstrom": {"B": [[4.43, 8.92, 1.74], [9.91, 3.82, 8.28], [1.32, 1.18, 4.0], [7.22, 4.88, 9.17], [4.79, 2.11, 9.93], [6.43, 10.06, 3.8], [4.77, 0.02, 3.06], [0.92, 7.01, 7.15], [8.72, 6.79, 0.41], [0.8, 5.61, 3.98], [1.51, 9.07, 2.32], [6.02, 8.75, 8.84], [7.43, 6.97, 6.74], [2.52, 3.96, 8.78], [7.53, 1.21, 4.54], [2.73, 9.42, 9.79], [1.04, 1.77, 0.63], [9.12, 9.56, 8.9], [5.36, 2.06, 7.0], [4.35, 1.33, 8.36], [6.15, 6.65, 5.22], [6.68, 10.08, 5.77]], "Co": [[9.46, 1.83, 4.18], [2.89, 5.79, 9.93], [6.35, 9.82, 1.69], [1.47, 3.22, 4.39], [2.62, 0.12, 8.01], [5.85, 4.05, 2.41], [2.26, 2.41, 2.09], [3.93, 3.45, 5.63], [9.06, 4.68, 10.05], [7.67, 7.75, 2.13], [4.86, 1.78, 1.83], [0.42, 0.69, 2.23], [8.04, 3.23, 8.34], [0.89, 1.41, 6.06], [2.83, 1.76, 9.79], [7.31, 8.26, 4.99], [5.13, 5.49, 9.47], [1.6, 7.43, 5.23], [3.32, 1.25, 3.9], [1.45, 7.07, 2.83], [7.09, 5.84, 3.33], [4.8, 9.57, 5.08], [6.9, 6.81, 8.68], [9.32, 5.69, 2.16], [9.22, 1.1, 7.73], [0.47, 5.33, 5.93], [8.09, 5.63, 5.35], [2.85, 0.22, 1.56], [0.81, 10.08, 9.81], [2.27, 9.8, 5.38], [0.76, 6.4, 0.51], [7.33, 3.41, 4.54], [4.17, 7.83, 8.92], [8.73, 5.51, 7.66], [3.78, 3.79, 0.73], [7.75, 8.54, 10.0], [1.23, 3.78, 0.15], [0.01, 3.17, 2.07], [9.31, 3.24, 6.31], [2.7, 5.33, 4.56], [0.98, 5.42, 8.42], [7.23, 1.8, 6.49], [2.69, 7.95, 1.0], [1.83, 4.8, 2.24], [5.55, 7.71, 6.85], [3.79, 3.57, 3.3], [9.9, 8.35, 1.54], [0.42, 9.29, 4.13], [5.24, 5.03, 4.57], [3.17, 8.69, 3.41], [4.63, 10.05, 9.92], [3.29, 8.37, 6.77], [4.12, 7.14, 4.95], [6.23, 3.47, 0.11], [9.32, 7.25, 3.88], [5.32, 10.03, 7.37], [4.28, 3.3, 8.29], [5.52, 1.91, 4.52], [8.69, 0.24, 0.86], [1.11, 2.17, 8.33], [1.9, 3.58, 6.75], [7.67, 8.98, 7.49], [7.01, 5.71, 0.97], [1.82, 7.81, 8.82], [9.35, 2.24, 9.98], [5.66, 8.03, 3.27], [8.86, 10.06, 5.66], [9.53, 7.54, 8.71], [5.62, 7.75, 0.64], [3.56, 1.4, 6.34], [9.38, 4.24, 3.97], [8.36, 9.82, 3.19], [0.57, 9.23, 7.21], [9.33, 7.6, 6.18]], "Zr": [[4.17, 6.18, 2.24], [6.91, 1.06, 9.18], [3.28, 5.83, 7.19], [6.26, 4.45, 6.94], [7.64, 2.22, 2.15]]}}, "density": {"method": "The volume that VASP's r²SCAN gave after the learned potential's quench.", "known_error": "Against 31 measured amorphous metals it was 3% high on average, and its root-mean-square error in a change was 9%.", "g_per_cm3": 8.19}}